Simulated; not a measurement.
{"material": "amorphous Dy₂O₃ on GaN", "family": "amorphous insulators on GaN and silicon carbide", "design": {"channel": "GaN", "host": "Dy", "guest": null, "share": 0.3, "nitrogen": 0}, "what": "one periodic stack of amorphous Dy₂O₃ and GaN(0001), with two interfaces", "formula": "Dy40Ga120H18N120O69", "method": "Quenched from the melt with the learned potential PET-MAD, and partly relaxed in r²SCAN (our DFT code) with the channel's inner planes held. The barriers use this stack's line-up, HSE06 edges for the channel, and dielectric-dependent PBE0 edges for the vibrating glass. The channel is two mirrored halves, whose backs are capped with hydrogen and face each other across a gap.", "check_against_measurements": {"summary": "Barriers for holes were compared with 18 photoemission values from three groups, mostly of simple oxides on GaN. A change of insulator within one group's values was 0.63 eV off, against 1.03 eV for predicting no change, but among the metal oxides alone it was hardly better than predicting no change. Barriers for electrons failed the same check (1.6 eV off, no better than no change), and oxynitrides, the interface's own dipole and the other properties are unchecked.", "properties": {"barrier for holes": {"bar": "missed, with an error in a change of 0.63 eV, where 0.5 was allowed and predicting no change gives 1.03", "least_change_taken_as_resolved": "0.65 eV"}}, "failed": {"barrier for electrons": "an error in a change of 1.63 eV, against a bar of 0.50 and 1.60 for predicting no change"}}, "known_limit": "Against 12 measured cases on GaN and SiC, ten of this method's conduction edges were within about 0.8 eV, as often high as low. MgO's was about 3 eV too low, and that of an oxide of Al and Ti 1.5 eV too high. So a change in the barrier for electrons between insulators was no better than predicting none. Where our DFT code holds a lanthanide's 4f shell in the core, it uses pslibrary's PAW files with an added f projector. That projector was set by agreement with VASP, so a repeat in VASP isn't wholly independent.", "caveats": ["The learned potential treated Dy as Y. DFT has Dy with its 4f shell in the core, so the edges leave out any 4f levels.", "By our own rule, a cell is partly crystallised if its cations' strongest Bragg peak is over half a perfect crystal's. Glassy ones have 0.15 to 0.4 of it, and some lie between.", "The hybrid's gaps of these glasses can miss those of real films by about 2 eV either way. Silica's is 9.9 eV against a measured 8.9 (Afanas'ev and Stesmans, 2000), and MgO's barriers on GaN are 2.3 eV for holes and 0.1 for electrons, against a measured 1.2 and 2.8 (Supardan and colleagues, 2019)."], "quench_ps": 13.8, "partly_crystallised": false, "strongest_bragg_peak_of_the_cations": 0.384, "barriers_ev": {"electrons": 0.87, "holes": 1.386}, "r2scan_gap_at_one_k_point_ev": 2.209, "largest_force_left_ev_angstrom": 0.064, "structure_from_learned_potential": {"lattice_angstrom": [[9.567, 5.524, 0.0], [-9.567, 5.524, 0.0], [0.0, 0.0, 45.828]], "sites_fractional": [["Ga", 0.9902, 0.4937, 0.6128], ["Ga", 0.1664, 0.8254, 0.6118], ["Ga", 0.996, 0.9941, 0.6146], ["Ga", 0.1691, 0.3447, 0.6106], ["Ga", 0.3351, 0.6695, 0.6146], ["Ga", 0.3175, 0.1546, 0.6103], ["Ga", 0.5093, 0.4936, 0.6126], ["Ga", 0.6587, 0.8329, 0.6136], ["Ga", 0.5017, 0.0046, 0.6114], ["Ga", 0.6686, 0.326, 0.6119], ["Ga", 0.8329, 0.6711, 0.6112], ["Ga", 0.8414, 0.1638, 0.612], ["N", 0.164, 0.6569, 0.5987], ["N", 0.3299, 0.9945, 0.5974], ["N", 0.1563, 0.167, 0.5986], ["N", 0.3446, 0.5061, 0.5991], ["N", 0.496, 0.8343, 0.5985], ["N", 0.4958, 0.3205, 0.5986], ["N", 0.6642, 0.6683, 0.5983], ["N", 0.831, 0.9918, 0.5989], ["N", 0.6742, 0.1649, 0.5976], ["N", 0.8275, 0.5, 0.5981], ["N", 0.0035, 0.8349, 0.5984], ["N", 0.9989, 0.3349, 0.5972], ["Ga", 0.1667, 0.6648, 0.556], ["Ga", 0.333, 0.9989, 0.5552], ["Ga", 0.1642, 0.1663, 0.5557], ["Ga", 0.3357, 0.5019, 0.5561], ["Ga", 0.4994, 0.833, 0.5559], ["Ga", 0.4997, 0.3318, 0.5557], ["Ga", 0.666, 0.6673, 0.5558], ["Ga", 0.8331, 0.9985, 0.5561], ["Ga", 0.668, 0.1665, 0.5554], ["Ga", 0.8328, 0.5001, 0.5556], ["Ga", 0.0009, 0.8343, 0.5558], ["Ga", 0.9995, 0.3337, 0.5552], ["N", 0.0, 0.5, 0.5416], ["N", 0.1667, 0.8333, 0.5416], ["N", 0.0, 0.0, 0.5416], ["N", 0.1667, 0.3333, 0.5416], ["N", 0.3333, 0.6667, 0.5416], ["N", 0.3333, 0.1667, 0.5416], ["N", 0.5, 0.5, 0.5416], ["N", 0.6667, 0.8333, 0.5416], ["N", 0.5, 0.0, 0.5416], ["N", 0.6667, 0.3333, 0.5416], ["N", 0.8333, 0.6667, 0.5416], ["N", 0.8333, 0.1667, 0.5416], ["Ga", 0.0, 0.5, 0.4989], ["Ga", 0.1667, 0.8333, 0.4989], ["Ga", 0.0, 0.0, 0.4989], ["Ga", 0.1667, 0.3333, 0.4989], ["Ga", 0.3333, 0.6667, 0.4989], ["Ga", 0.3333, 0.1667, 0.4989], ["Ga", 0.5, 0.5, 0.4989], ["Ga", 0.6667, 0.8333, 0.4989], ["Ga", 0.5, 0.0, 0.4989], ["Ga", 0.6667, 0.3333, 0.4989], ["Ga", 0.8333, 0.6667, 0.4989], ["Ga", 0.8333, 0.1667, 0.4989], ["N", 0.1667, 0.6667, 0.4849], ["N", 0.3333, 1.0, 0.4849], ["N", 0.1667, 0.1667, 0.4849], ["N", 0.3333, 0.5, 0.4849], ["N", 0.5, 0.8333, 0.4849], ["N", 0.5, 0.3333, 0.4849], ["N", 0.6667, 0.6667, 0.4849], ["N", 0.8333, 1.0, 0.4849], ["N", 0.6667, 0.1667, 0.4849], ["N", 0.8333, 0.5, 0.4849], ["N", 0.0, 0.8333, 0.4849], ["N", 1.0, 0.3333, 0.4849], ["Ga", 0.1667, 0.6667, 0.4422], ["Ga", 0.3333, 1.0, 0.4422], ["Ga", 0.1667, 0.1667, 0.4422], ["Ga", 0.3333, 0.5, 0.4422], ["Ga", 0.5, 0.8333, 0.4422], ["Ga", 0.5, 0.3333, 0.4422], ["Ga", 0.6667, 0.6667, 0.4422], ["Ga", 0.8333, 1.0, 0.4422], ["Ga", 0.6667, 0.1667, 0.4422], ["Ga", 0.8333, 0.5, 0.4422], ["Ga", 0.0, 0.8333, 0.4422], ["Ga", 1.0, 0.3333, 0.4422], ["N", 0.0, 0.5, 0.4283], ["N", 0.1667, 0.8333, 0.4283], ["N", 0.0, 0.0, 0.4283], ["N", 0.1667, 0.3333, 0.4283], ["N", 0.3333, 0.6667, 0.4283], ["N", 0.3333, 0.1667, 0.4283], ["N", 0.5, 0.5, 0.4283], ["N", 0.6667, 0.8333, 0.4283], ["N", 0.5, 0.0, 0.4283], ["N", 0.6667, 0.3333, 0.4283], ["N", 0.8333, 0.6667, 0.4283], ["N", 0.8333, 0.1667, 0.4283], ["Ga", 0.0, 0.5, 0.3855], ["Ga", 0.1667, 0.8333, 0.3855], ["Ga", 0.0, 0.0, 0.3855], ["Ga", 0.1667, 0.3333, 0.3855], ["Ga", 0.3333, 0.6667, 0.3855], ["Ga", 0.3333, 0.1667, 0.3855], ["Ga", 0.5, 0.5, 0.3855], ["Ga", 0.6667, 0.8333, 0.3855], ["Ga", 0.5, 0.0, 0.3855], ["Ga", 0.6667, 0.3333, 0.3855], ["Ga", 0.8333, 0.6667, 0.3855], ["Ga", 0.8333, 0.1667, 0.3855], ["N", 0.1667, 0.6667, 0.3716], ["N", 0.3333, 1.0, 0.3716], ["N", 0.1667, 0.1667, 0.3716], ["N", 0.3333, 0.5, 0.3716], ["N", 0.5, 0.8333, 0.3716], ["N", 0.5, 0.3333, 0.3716], ["N", 0.6667, 0.6667, 0.3716], ["N", 0.8333, 1.0, 0.3716], ["N", 0.6667, 0.1667, 0.3716], ["N", 0.8333, 0.5, 0.3716], ["N", 0.0, 0.8333, 0.3716], ["N", 1.0, 0.3333, 0.3716], ["H", 0.3333, 1.0, 0.3493], ["H", 0.1667, 0.1667, 0.3493], ["H", 0.3333, 0.5, 0.3493], ["H", 0.5, 0.8333, 0.3493], ["H", 0.6667, 0.6667, 0.3493], ["H", 0.6667, 0.1667, 0.3493], ["H", 0.8333, 0.5, 0.3493], ["H", 0.0, 0.8333, 0.3493], ["H", 1.0, 0.3333, 0.3493], ["Ga", 0.9987, 0.499, 0.9982], ["Ga", 0.1676, 0.829, 0.9992], ["Ga", 0.0029, 0.0033, 0.0097], ["Ga", 0.1698, 0.3355, 0.9991], ["Ga", 0.3382, 0.6665, 0.9973], ["Ga", 0.3295, 0.1616, 0.0018], ["Ga", 0.5023, 0.5008, 0.0007], ["Ga", 0.6715, 0.8354, 0.9981], ["Ga", 0.4959, 0.9985, 0.9982], ["Ga", 0.6663, 0.3364, 0.0005], ["Ga", 0.8375, 0.6707, 0.0006], ["Ga", 0.8275, 0.1675, 0.0007], ["N", 0.1686, 0.6625, 0.013], ["N", 0.3307, 0.9957, 0.0146], ["N", 0.1676, 0.1712, 0.0159], ["N", 0.3347, 0.5011, 0.0138], ["N", 0.5037, 0.8348, 0.0123], ["N", 0.4973, 0.3315, 0.0143], ["N", 0.6695, 0.6689, 0.014], ["N", 0.8335, 0.0019, 0.0143], ["N", 0.6609, 0.1662, 0.0143], ["N", 0.8354, 0.5021, 0.014], ["N", 0.005, 0.8364, 0.0151], ["N", 0.0001, 0.333, 0.0131], ["Ga", 0.1673, 0.6654, 0.0557], ["Ga", 0.3333, 0.9989, 0.0566], ["Ga", 0.1691, 0.1698, 0.0583], ["Ga", 0.3336, 0.5009, 0.0562], ["Ga", 0.4999, 0.8334, 0.0555], ["Ga", 0.5002, 0.3335, 0.0567], ["Ga", 0.667, 0.6671, 0.0564], ["Ga", 0.8307, 0.9999, 0.0576], ["Ga", 0.6648, 0.1663, 0.0565], ["Ga", 0.8341, 0.4998, 0.0565], ["Ga", 0.0011, 0.8315, 0.0579], ["Ga", 0.0005, 0.334, 0.0559], ["N", 0.0, 0.5, 0.0706], ["N", 0.1667, 0.8333, 0.0706], ["N", 0.0, 0.0, 0.0706], ["N", 0.1667, 0.3333, 0.0706], ["N", 0.3333, 0.6667, 0.0706], ["N", 0.3333, 0.1667, 0.0706], ["N", 0.5, 0.5, 0.0706], ["N", 0.6667, 0.8333, 0.0706], ["N", 0.5, 0.0, 0.0706], ["N", 0.6667, 0.3333, 0.0706], ["N", 0.8333, 0.6667, 0.0706], ["N", 0.8333, 0.1667, 0.0706], ["Ga", 0.0, 0.5, 0.1133], ["Ga", 0.1667, 0.8333, 0.1133], ["Ga", 0.0, 0.0, 0.1133], ["Ga", 0.1667, 0.3333, 0.1133], ["Ga", 0.3333, 0.6667, 0.1133], ["Ga", 0.3333, 0.1667, 0.1133], ["Ga", 0.5, 0.5, 0.1133], ["Ga", 0.6667, 0.8333, 0.1133], ["Ga", 0.5, 0.0, 0.1133], ["Ga", 0.6667, 0.3333, 0.1133], ["Ga", 0.8333, 0.6667, 0.1133], ["Ga", 0.8333, 0.1667, 0.1133], ["N", 0.1667, 0.6667, 0.1273], ["N", 0.3333, 1.0, 0.1273], ["N", 0.1667, 0.1667, 0.1273], ["N", 0.3333, 0.5, 0.1273], ["N", 0.5, 0.8333, 0.1273], ["N", 0.5, 0.3333, 0.1273], ["N", 0.6667, 0.6667, 0.1273], ["N", 0.8333, 1.0, 0.1273], ["N", 0.6667, 0.1667, 0.1273], ["N", 0.8333, 0.5, 0.1273], ["N", 0.0, 0.8333, 0.1273], ["N", 1.0, 0.3333, 0.1273], ["Ga", 0.1667, 0.6667, 0.17], ["Ga", 0.3333, 1.0, 0.17], ["Ga", 0.1667, 0.1667, 0.17], ["Ga", 0.3333, 0.5, 0.17], ["Ga", 0.5, 0.8333, 0.17], ["Ga", 0.5, 0.3333, 0.17], ["Ga", 0.6667, 0.6667, 0.17], ["Ga", 0.8333, 1.0, 0.17], ["Ga", 0.6667, 0.1667, 0.17], ["Ga", 0.8333, 0.5, 0.17], ["Ga", 0.0, 0.8333, 0.17], ["Ga", 1.0, 0.3333, 0.17], ["N", 0.0, 0.5, 0.184], ["N", 0.1667, 0.8333, 0.184], ["N", 0.0, 0.0, 0.184], ["N", 0.1667, 0.3333, 0.184], ["N", 0.3333, 0.6667, 0.184], ["N", 0.3333, 0.1667, 0.184], ["N", 0.5, 0.5, 0.184], ["N", 0.6667, 0.8333, 0.184], ["N", 0.5, 0.0, 0.184], ["N", 0.6667, 0.3333, 0.184], ["N", 0.8333, 0.6667, 0.184], ["N", 0.8333, 0.1667, 0.184], ["Ga", 0.0, 0.5, 0.2267], ["Ga", 0.1667, 0.8333, 0.2267], ["Ga", 0.0, 0.0, 0.2267], ["Ga", 0.1667, 0.3333, 0.2267], ["Ga", 0.3333, 0.6667, 0.2267], ["Ga", 0.3333, 0.1667, 0.2267], ["Ga", 0.5, 0.5, 0.2267], ["Ga", 0.6667, 0.8333, 0.2267], ["Ga", 0.5, 0.0, 0.2267], ["Ga", 0.6667, 0.3333, 0.2267], ["Ga", 0.8333, 0.6667, 0.2267], ["Ga", 0.8333, 0.1667, 0.2267], ["N", 0.1667, 0.6667, 0.2407], ["N", 0.3333, 1.0, 0.2407], ["N", 0.1667, 0.1667, 0.2407], ["N", 0.3333, 0.5, 0.2407], ["N", 0.5, 0.8333, 0.2407], ["N", 0.5, 0.3333, 0.2407], ["N", 0.6667, 0.6667, 0.2407], ["N", 0.8333, 1.0, 0.2407], ["N", 0.6667, 0.1667, 0.2407], ["N", 0.8333, 0.5, 0.2407], ["N", 0.0, 0.8333, 0.2407], ["N", 1.0, 0.3333, 0.2407], ["H", 0.3333, 1.0, 0.2629], ["H", 0.1667, 0.1667, 0.2629], ["H", 0.3333, 0.5, 0.2629], ["H", 0.5, 0.8333, 0.2629], ["H", 0.6667, 0.6667, 0.2629], ["H", 0.6667, 0.1667, 0.2629], ["H", 0.8333, 0.5, 0.2629], ["H", 0.0, 0.8333, 0.2629], ["H", 1.0, 0.3333, 0.2629], ["O", 0.6712, 0.3561, 0.9603], ["O", 0.8195, 0.3092, 0.9068], ["Dy", 0.3095, 0.4992, 0.8718], ["Dy", 0.289, 0.9245, 0.7425], ["Dy", 0.9735, 0.0368, 0.748], ["Dy", 0.1314, 0.608, 0.6778], ["O", 0.4573, 0.068, 0.8523], ["O", 0.7749, 0.9017, 0.7259], ["Dy", 0.3588, 0.3246, 0.9357], ["Dy", 0.7826, 0.5079, 0.8153], ["Dy", 0.7867, 0.827, 0.6795], ["O", 0.9808, 0.1992, 0.7127], ["O", 0.3551, 0.665, 0.9566], ["O", 0.8884, 0.8459, 0.8626], ["O", 0.2146, 0.509, 0.7081], ["O", 0.2261, 0.6827, 0.8515], ["O", 0.9447, 0.0859, 0.9142], ["O", 0.5379, 0.4707, 0.6522], ["O", 0.6737, 0.4549, 0.8583], ["Dy", 0.9532, 0.6269, 0.7414], ["Dy", 0.1482, 0.662, 0.8076], ["O", 0.1615, 0.0502, 0.7289], ["O", 0.6411, 0.1186, 0.7876], ["Dy", 0.0692, 0.7905, 0.8712], ["Dy", 0.665, 0.2763, 0.746], ["Dy", 0.0981, 0.2005, 0.6738], ["O", 0.5116, 0.0394, 0.6506], ["O", 0.8782, 0.7028, 0.962], ["O", 0.5291, 0.6458, 0.7105], ["O", 0.8023, 0.1649, 0.9615], ["O", 0.122, 0.7571, 0.7124], ["O", 0.9837, 0.6088, 0.8974], ["Dy", 0.0356, 0.0829, 0.8722], ["Dy", 0.2895, 0.9918, 0.9324], ["Dy", 0.176, 0.6478, 0.932], ["O", 0.2648, 0.1155, 0.6493], ["O", 0.8238, 0.6718, 0.7095], ["O", 0.4337, 0.1454, 0.7582], ["Dy", 0.7564, 0.5078, 0.6763], ["Dy", 0.8189, 0.5325, 0.9324], ["O", 0.1371, 0.4556, 0.9019], ["O", 0.4759, 0.0069, 0.9585], ["O", 0.5094, 0.7307, 0.8819], ["O", 0.1854, 0.3899, 0.6498], ["O", 0.8974, 0.444, 0.7105], ["Dy", 0.6947, 0.6804, 0.7441], ["Dy", 0.6402, 0.1811, 0.9353], ["O", 0.3258, 0.4942, 0.8251], ["O", 0.9863, 0.7073, 0.8231], ["Dy", 0.4909, 0.8997, 0.6832], ["O", 0.5038, 0.5011, 0.9606], ["O", 0.2824, 0.834, 0.9014], ["O", 0.3124, 0.3019, 0.6921], ["Dy", 0.6402, 0.951, 0.757], ["Dy", 0.4628, 0.2724, 0.8669], ["O", 0.9507, 0.4754, 0.6527], ["Dy", 0.9612, 0.4137, 0.8717], ["O", 0.3448, 0.688, 0.6565], ["O", 0.9919, 0.4924, 0.9573], ["O", 0.6712, 0.1122, 0.717], ["Dy", 0.0416, 0.3812, 0.7414], ["Dy", 0.9851, 0.2799, 0.9349], ["Dy", 0.3905, 0.5164, 0.6754], ["O", 0.4217, 0.2879, 0.816], ["Dy", 0.497, 0.5191, 0.7981], ["O", 0.9928, 0.2356, 0.8454], ["O", 0.9214, 0.7982, 0.7649], ["O", 0.2533, 0.2674, 0.8682], ["Dy", 0.1503, 0.9308, 0.6806], ["Dy", 0.539, 0.6754, 0.9324], ["O", 0.4632, 0.4804, 0.8988], ["O", 0.5781, 0.3472, 0.7103], ["O", 0.5505, 0.7205, 0.772], ["O", 0.4344, 0.847, 0.7324], ["Dy", 0.3598, 0.2702, 0.7349], ["O", 0.0996, 0.9493, 0.9044], ["O", 0.1755, 0.3261, 0.959], ["O", 0.1484, 0.6035, 0.7615], ["O", 0.3642, 0.0149, 0.6979], ["O", 0.6775, 0.3085, 0.6528], ["O", 0.9881, 0.9772, 0.6578], ["O", 0.457, 0.2007, 0.9125], ["Dy", 0.4639, 0.2104, 0.6718], ["O", 0.6374, 0.8451, 0.6542], ["O", 0.9266, 0.4334, 0.826], ["O", 0.0994, 0.0419, 0.8256], ["O", 0.2902, 0.8788, 0.7921], ["Dy", 0.4376, 0.0923, 0.8048], ["O", 0.8268, 0.691, 0.6508], ["Dy", 0.8138, 0.2472, 0.6816], ["Dy", 0.6749, 0.658, 0.8688], ["Dy", 0.9023, 0.8591, 0.8114], ["O", 0.7036, 0.8415, 0.9585], ["O", 0.6797, 0.4907, 0.7706], ["Dy", 0.3628, 0.6274, 0.7432], ["O", 0.8257, 0.9962, 0.7869], ["O", 0.1682, 0.8095, 0.9597], ["O", 0.8908, 0.1646, 0.6507], ["O", 0.1579, 0.7908, 0.6512], ["O", 0.8705, 0.3733, 0.7684], ["O", 0.0544, 0.2477, 0.7771], ["O", 0.2862, 0.1407, 0.9631], ["Dy", 0.8965, 0.8792, 0.9329], ["Dy", 0.4151, 0.8575, 0.8668], ["O", 0.3477, 0.4247, 0.7619], ["Dy", 0.8709, 0.2218, 0.8033], ["Dy", 0.196, 0.2615, 0.8155], ["O", 0.697, 0.6601, 0.8204], ["O", 0.7443, 0.6845, 0.9136]]}, "structure_after_r2scan": {"lattice_angstrom": [[9.567, 5.524, 0.0], [-9.567, 5.524, 0.0], [0.0, 0.0, 45.828]], "sites_fractional": [["Ga", 0.9905, 0.494, 0.6126], ["Ga", 0.1668, 0.8263, 0.6118], ["Ga", 0.9966, 0.9951, 0.6145], ["Ga", 0.1696, 0.3452, 0.6108], ["Ga", 0.335, 0.6701, 0.6145], ["Ga", 0.3182, 0.1555, 0.6106], ["Ga", 0.5099, 0.495, 0.6127], ["Ga", 0.6591, 0.833, 0.6136], ["Ga", 0.5026, 0.0054, 0.6117], ["Ga", 0.6688, 0.3269, 0.6119], ["Ga", 0.8335, 0.6724, 0.6113], ["Ga", 0.8419, 0.1643, 0.6123], ["N", 0.1642, 0.6577, 0.5987], ["N", 0.3307, 0.9954, 0.5976], ["N", 0.1572, 0.1678, 0.5987], ["N", 0.3451, 0.5071, 0.5992], ["N", 0.4965, 0.8351, 0.5986], ["N", 0.4961, 0.3216, 0.5989], ["N", 0.6648, 0.669, 0.5983], ["N", 0.8313, 0.9926, 0.599], ["N", 0.6748, 0.1659, 0.5978], ["N", 0.8278, 0.501, 0.5982], ["N", 0.0041, 0.8359, 0.5984], ["N", 0.9994, 0.3351, 0.5972], ["Ga", 0.1666, 0.6649, 0.5561], ["Ga", 0.3332, 0.9991, 0.5554], ["Ga", 0.1643, 0.1665, 0.5558], ["Ga", 0.3359, 0.5022, 0.5562], ["Ga", 0.4994, 0.8333, 0.556], ["Ga", 0.4997, 0.3318, 0.5559], ["Ga", 0.6662, 0.6675, 0.5559], ["Ga", 0.8331, 0.9987, 0.5562], ["Ga", 0.6682, 0.1666, 0.5556], ["Ga", 0.8328, 0.5003, 0.5557], ["Ga", 0.0009, 0.8344, 0.5558], ["Ga", 0.9995, 0.3337, 0.5553], ["N", 0.0, 0.5, 0.5416], ["N", 0.1667, 0.8333, 0.5416], ["N", 0.0, 0.0, 0.5416], ["N", 0.1667, 0.3333, 0.5416], ["N", 0.3333, 0.6667, 0.5416], ["N", 0.3333, 0.1667, 0.5416], ["N", 0.5, 0.5, 0.5416], ["N", 0.6667, 0.8333, 0.5416], ["N", 0.5, 0.0, 0.5416], ["N", 0.6667, 0.3333, 0.5416], ["N", 0.8333, 0.6667, 0.5416], ["N", 0.8333, 0.1667, 0.5416], ["Ga", 0.0, 0.5, 0.4989], ["Ga", 0.1667, 0.8333, 0.4989], ["Ga", 0.0, 0.0, 0.4989], ["Ga", 0.1667, 0.3333, 0.4989], ["Ga", 0.3333, 0.6667, 0.4989], ["Ga", 0.3333, 0.1667, 0.4989], ["Ga", 0.5, 0.5, 0.4989], ["Ga", 0.6667, 0.8333, 0.4989], ["Ga", 0.5, 0.0, 0.4989], ["Ga", 0.6667, 0.3333, 0.4989], ["Ga", 0.8333, 0.6667, 0.4989], ["Ga", 0.8333, 0.1667, 0.4989], ["N", 0.1667, 0.6667, 0.4849], ["N", 0.3333, 1.0, 0.4849], ["N", 0.1667, 0.1667, 0.4849], ["N", 0.3333, 0.5, 0.4849], ["N", 0.5, 0.8333, 0.4849], ["N", 0.5, 0.3333, 0.4849], ["N", 0.6667, 0.6667, 0.4849], ["N", 0.8333, 1.0, 0.4849], ["N", 0.6667, 0.1667, 0.4849], ["N", 0.8333, 0.5, 0.4849], ["N", 0.0, 0.8333, 0.4849], ["N", 1.0, 0.3333, 0.4849], ["Ga", 0.1667, 0.6667, 0.4422], ["Ga", 0.3333, 1.0, 0.4422], ["Ga", 0.1667, 0.1667, 0.4422], ["Ga", 0.3333, 0.5, 0.4422], ["Ga", 0.5, 0.8333, 0.4422], ["Ga", 0.5, 0.3333, 0.4422], ["Ga", 0.6667, 0.6667, 0.4422], ["Ga", 0.8333, 1.0, 0.4422], ["Ga", 0.6667, 0.1667, 0.4422], ["Ga", 0.8333, 0.5, 0.4422], ["Ga", 0.0, 0.8333, 0.4422], ["Ga", 1.0, 0.3333, 0.4422], ["N", 0.0, 0.5, 0.4283], ["N", 0.1667, 0.8333, 0.4283], ["N", 0.0, 0.0, 0.4283], ["N", 0.1667, 0.3333, 0.4283], ["N", 0.3333, 0.6667, 0.4283], ["N", 0.3333, 0.1667, 0.4283], ["N", 0.5, 0.5, 0.4283], ["N", 0.6667, 0.8333, 0.4283], ["N", 0.5, 0.0, 0.4283], ["N", 0.6667, 0.3333, 0.4283], ["N", 0.8333, 0.6667, 0.4283], ["N", 0.8333, 0.1667, 0.4283], ["Ga", 0.0, 0.5, 0.3855], ["Ga", 0.1667, 0.8333, 0.3855], ["Ga", 0.0, 0.0, 0.3855], ["Ga", 0.1667, 0.3333, 0.3855], ["Ga", 0.3333, 0.6667, 0.3855], ["Ga", 0.3333, 0.1667, 0.3855], ["Ga", 0.5, 0.5, 0.3855], ["Ga", 0.6667, 0.8333, 0.3855], ["Ga", 0.5, 0.0, 0.3855], ["Ga", 0.6667, 0.3333, 0.3855], ["Ga", 0.8333, 0.6667, 0.3855], ["Ga", 0.8333, 0.1667, 0.3855], ["N", 0.1667, 0.6667, 0.3716], ["N", 0.3333, 1.0, 0.3716], ["N", 0.1667, 0.1667, 0.3716], ["N", 0.3333, 0.5, 0.3716], ["N", 0.5, 0.8333, 0.3716], ["N", 0.5, 0.3333, 0.3716], ["N", 0.6667, 0.6667, 0.3716], ["N", 0.8333, 1.0, 0.3716], ["N", 0.6667, 0.1667, 0.3716], ["N", 0.8333, 0.5, 0.3716], ["N", 0.0, 0.8333, 0.3716], ["N", 1.0, 0.3333, 0.3716], ["H", 0.3333, 1.0, 0.3493], ["H", 0.1667, 0.1667, 0.3493], ["H", 0.3333, 0.5, 0.3493], ["H", 0.5, 0.8333, 0.3493], ["H", 0.6667, 0.6667, 0.3493], ["H", 0.6667, 0.1667, 0.3493], ["H", 0.8333, 0.5, 0.3493], ["H", 0.0, 0.8333, 0.3493], ["H", 1.0, 0.3333, 0.3493], ["Ga", 0.9985, 0.5004, 0.9979], ["Ga", 0.1676, 0.8307, 0.999], ["Ga", 0.0033, 0.0045, 0.0093], ["Ga", 0.1687, 0.3359, 0.9988], ["Ga", 0.3375, 0.6675, 0.9972], ["Ga", 0.3296, 0.1632, 0.0015], ["Ga", 0.5012, 0.5012, 0.0002], ["Ga", 0.6706, 0.8361, 0.9979], ["Ga", 0.4958, 0.0001, 0.9978], ["Ga", 0.6663, 0.3377, 0.0002], ["Ga", 0.8375, 0.6722, 0.0004], ["Ga", 0.8268, 0.1687, 0.0002], ["N", 0.1686, 0.664, 0.0128], ["N", 0.3309, 0.9973, 0.0144], ["N", 0.1679, 0.1724, 0.0158], ["N", 0.3343, 0.5018, 0.0135], ["N", 0.5032, 0.8359, 0.0121], ["N", 0.4976, 0.3329, 0.014], ["N", 0.6687, 0.6693, 0.0136], ["N", 0.8333, 0.0029, 0.0139], ["N", 0.6608, 0.1675, 0.0141], ["N", 0.8354, 0.5036, 0.0138], ["N", 0.0051, 0.8374, 0.0151], ["N", 0.9997, 0.3341, 0.0129], ["Ga", 0.1672, 0.6656, 0.0556], ["Ga", 0.3334, 0.9991, 0.0564], ["Ga", 0.1691, 0.1701, 0.0581], ["Ga", 0.3334, 0.5009, 0.056], ["Ga", 0.4998, 0.8336, 0.0553], ["Ga", 0.5003, 0.3337, 0.0565], ["Ga", 0.6667, 0.667, 0.0562], ["Ga", 0.8306, 0.0001, 0.0573], ["Ga", 0.6646, 0.1664, 0.0563], ["Ga", 0.834, 0.5, 0.0563], ["Ga", 0.0012, 0.8317, 0.0578], ["Ga", 0.0004, 0.3342, 0.0557], ["N", 0.0, 0.5, 0.0706], ["N", 0.1667, 0.8333, 0.0706], ["N", 0.0, 0.0, 0.0706], ["N", 0.1667, 0.3333, 0.0706], ["N", 0.3333, 0.6667, 0.0706], ["N", 0.3333, 0.1667, 0.0706], ["N", 0.5, 0.5, 0.0706], ["N", 0.6667, 0.8333, 0.0706], ["N", 0.5, 0.0, 0.0706], ["N", 0.6667, 0.3333, 0.0706], ["N", 0.8333, 0.6667, 0.0706], ["N", 0.8333, 0.1667, 0.0706], ["Ga", 0.0, 0.5, 0.1133], ["Ga", 0.1667, 0.8333, 0.1133], ["Ga", 0.0, 0.0, 0.1133], ["Ga", 0.1667, 0.3333, 0.1133], ["Ga", 0.3333, 0.6667, 0.1133], ["Ga", 0.3333, 0.1667, 0.1133], ["Ga", 0.5, 0.5, 0.1133], ["Ga", 0.6667, 0.8333, 0.1133], ["Ga", 0.5, 0.0, 0.1133], ["Ga", 0.6667, 0.3333, 0.1133], ["Ga", 0.8333, 0.6667, 0.1133], ["Ga", 0.8333, 0.1667, 0.1133], ["N", 0.1667, 0.6667, 0.1273], ["N", 0.3333, 1.0, 0.1273], ["N", 0.1667, 0.1667, 0.1273], ["N", 0.3333, 0.5, 0.1273], ["N", 0.5, 0.8333, 0.1273], ["N", 0.5, 0.3333, 0.1273], ["N", 0.6667, 0.6667, 0.1273], ["N", 0.8333, 1.0, 0.1273], ["N", 0.6667, 0.1667, 0.1273], ["N", 0.8333, 0.5, 0.1273], ["N", 0.0, 0.8333, 0.1273], ["N", 1.0, 0.3333, 0.1273], ["Ga", 0.1667, 0.6667, 0.17], ["Ga", 0.3333, 1.0, 0.17], ["Ga", 0.1667, 0.1667, 0.17], ["Ga", 0.3333, 0.5, 0.17], ["Ga", 0.5, 0.8333, 0.17], ["Ga", 0.5, 0.3333, 0.17], ["Ga", 0.6667, 0.6667, 0.17], ["Ga", 0.8333, 1.0, 0.17], ["Ga", 0.6667, 0.1667, 0.17], ["Ga", 0.8333, 0.5, 0.17], ["Ga", 0.0, 0.8333, 0.17], ["Ga", 1.0, 0.3333, 0.17], ["N", 0.0, 0.5, 0.184], ["N", 0.1667, 0.8333, 0.184], ["N", 0.0, 0.0, 0.184], ["N", 0.1667, 0.3333, 0.184], ["N", 0.3333, 0.6667, 0.184], ["N", 0.3333, 0.1667, 0.184], ["N", 0.5, 0.5, 0.184], ["N", 0.6667, 0.8333, 0.184], ["N", 0.5, 0.0, 0.184], ["N", 0.6667, 0.3333, 0.184], ["N", 0.8333, 0.6667, 0.184], ["N", 0.8333, 0.1667, 0.184], ["Ga", 0.0, 0.5, 0.2267], ["Ga", 0.1667, 0.8333, 0.2267], ["Ga", 0.0, 0.0, 0.2267], ["Ga", 0.1667, 0.3333, 0.2267], ["Ga", 0.3333, 0.6667, 0.2267], ["Ga", 0.3333, 0.1667, 0.2267], ["Ga", 0.5, 0.5, 0.2267], ["Ga", 0.6667, 0.8333, 0.2267], ["Ga", 0.5, 0.0, 0.2267], ["Ga", 0.6667, 0.3333, 0.2267], ["Ga", 0.8333, 0.6667, 0.2267], ["Ga", 0.8333, 0.1667, 0.2267], ["N", 0.1667, 0.6667, 0.2407], ["N", 0.3333, 1.0, 0.2407], ["N", 0.1667, 0.1667, 0.2407], ["N", 0.3333, 0.5, 0.2407], ["N", 0.5, 0.8333, 0.2407], ["N", 0.5, 0.3333, 0.2407], ["N", 0.6667, 0.6667, 0.2407], ["N", 0.8333, 1.0, 0.2407], ["N", 0.6667, 0.1667, 0.2407], ["N", 0.8333, 0.5, 0.2407], ["N", 0.0, 0.8333, 0.2407], ["N", 1.0, 0.3333, 0.2407], ["H", 0.3333, 1.0, 0.2629], ["H", 0.1667, 0.1667, 0.2629], ["H", 0.3333, 0.5, 0.2629], ["H", 0.5, 0.8333, 0.2629], ["H", 0.6667, 0.6667, 0.2629], ["H", 0.6667, 0.1667, 0.2629], ["H", 0.8333, 0.5, 0.2629], ["H", 0.0, 0.8333, 0.2629], ["H", 1.0, 0.3333, 0.2629], ["O", 0.6721, 0.3589, 0.96], ["O", 0.8201, 0.3155, 0.9063], ["Dy", 0.3069, 0.5, 0.872], ["Dy", 0.287, 0.9247, 0.7427], ["Dy", 0.9748, 0.0432, 0.7481], ["Dy", 0.1286, 0.6098, 0.678], ["O", 0.4562, 0.0699, 0.8525], ["O", 0.776, 0.9063, 0.7262], ["Dy", 0.3537, 0.325, 0.9348], ["Dy", 0.7813, 0.5138, 0.8156], ["Dy", 0.7889, 0.8314, 0.6797], ["O", 0.9826, 0.2023, 0.713], ["O", 0.3528, 0.6656, 0.9565], ["O", 0.8856, 0.8491, 0.8633], ["O", 0.2168, 0.5133, 0.708], ["O", 0.2214, 0.6789, 0.8515], ["O", 0.938, 0.0877, 0.9139], ["O", 0.5402, 0.4764, 0.6525], ["O", 0.6707, 0.4584, 0.8579], ["Dy", 0.9513, 0.6283, 0.7413], ["Dy", 0.1433, 0.6654, 0.8077], ["O", 0.1613, 0.0529, 0.7284], ["O", 0.6429, 0.125, 0.7876], ["Dy", 0.0679, 0.7972, 0.8713], ["Dy", 0.6641, 0.2777, 0.7467], ["Dy", 0.0987, 0.2017, 0.6743], ["O", 0.5133, 0.0394, 0.651], ["O", 0.8788, 0.7075, 0.9618], ["O", 0.5292, 0.6531, 0.7106], ["O", 0.8009, 0.1703, 0.9612], ["O", 0.1201, 0.7588, 0.7123], ["O", 0.9834, 0.6147, 0.8974], ["Dy", 0.0341, 0.0869, 0.8725], ["Dy", 0.2889, 0.9955, 0.932], ["Dy", 0.1755, 0.6515, 0.9317], ["O", 0.2669, 0.1168, 0.6496], ["O", 0.8221, 0.674, 0.7096], ["O", 0.4328, 0.1454, 0.7579], ["Dy", 0.7503, 0.5098, 0.6763], ["Dy", 0.819, 0.5364, 0.9323], ["O", 0.1361, 0.4601, 0.9021], ["O", 0.4764, 0.0104, 0.9582], ["O", 0.5035, 0.7314, 0.8826], ["O", 0.1857, 0.3892, 0.6498], ["O", 0.902, 0.4502, 0.7099], ["Dy", 0.6955, 0.6858, 0.7445], ["Dy", 0.639, 0.1855, 0.9346], ["O", 0.3295, 0.4954, 0.8258], ["O", 0.9841, 0.7127, 0.8236], ["Dy", 0.4901, 0.8962, 0.6832], ["O", 0.4988, 0.4994, 0.96], ["O", 0.2774, 0.8366, 0.9004], ["O", 0.3142, 0.3042, 0.6922], ["Dy", 0.6414, 0.9561, 0.7569], ["Dy", 0.4614, 0.2745, 0.8668], ["O", 0.951, 0.4751, 0.6524], ["Dy", 0.9645, 0.4247, 0.8715], ["O", 0.3429, 0.6886, 0.6564], ["O", 0.9914, 0.4963, 0.9571], ["O", 0.6728, 0.1178, 0.7173], ["Dy", 0.0449, 0.3863, 0.7412], ["Dy", 0.9827, 0.2833, 0.9343], ["Dy", 0.3897, 0.5187, 0.6759], ["O", 0.419, 0.2882, 0.8161], ["Dy", 0.4964, 0.5199, 0.7979], ["O", 0.0026, 0.2478, 0.8451], ["O", 0.9206, 0.8014, 0.7651], ["O", 0.2532, 0.2691, 0.8695], ["Dy", 0.1488, 0.9314, 0.6808], ["Dy", 0.5358, 0.6756, 0.9322], ["O", 0.4651, 0.4835, 0.8982], ["O", 0.5774, 0.3483, 0.7106], ["O", 0.5514, 0.7257, 0.7724], ["O", 0.436, 0.852, 0.7326], ["Dy", 0.3602, 0.273, 0.735], ["O", 0.0987, 0.9557, 0.9046], ["O", 0.1709, 0.3244, 0.9587], ["O", 0.1497, 0.6103, 0.7613], ["O", 0.3624, 0.0117, 0.6978], ["O", 0.6765, 0.31, 0.6528], ["O", 0.989, 0.9799, 0.6574], ["O", 0.4559, 0.2041, 0.9126], ["Dy", 0.4641, 0.207, 0.6727], ["O", 0.6365, 0.8429, 0.6542], ["O", 0.9268, 0.4398, 0.8255], ["O", 0.0968, 0.0441, 0.8266], ["O", 0.29, 0.882, 0.7928], ["Dy", 0.4388, 0.0954, 0.8049], ["O", 0.8277, 0.6947, 0.6508], ["Dy", 0.8134, 0.2519, 0.6815], ["Dy", 0.6699, 0.659, 0.8688], ["Dy", 0.8999, 0.8636, 0.8115], ["O", 0.7008, 0.8414, 0.9581], ["O", 0.679, 0.4931, 0.7708], ["Dy", 0.3637, 0.6329, 0.7436], ["O", 0.8266, 0.0023, 0.7871], ["O", 0.17, 0.8133, 0.9595], ["O", 0.8899, 0.1656, 0.6511], ["O", 0.157, 0.7922, 0.6512], ["O", 0.8733, 0.3762, 0.7678], ["O", 0.0562, 0.2517, 0.777], ["O", 0.2863, 0.1441, 0.9629], ["Dy", 0.8931, 0.8803, 0.9322], ["Dy", 0.4106, 0.8568, 0.8662], ["O", 0.3498, 0.4306, 0.7613], ["Dy", 0.874, 0.2294, 0.803], ["Dy", 0.1948, 0.2641, 0.8161], ["O", 0.6966, 0.6656, 0.8205], ["O", 0.7424, 0.6851, 0.9135]]}, "definitions": "The barrier for holes is the channel's valence edge less the insulator's, and that for electrons is the insulator's conduction edge less the channel's. By our own rule, the glass's valence edge passes over one filled level for every 20 anions, which in oxides usually puts it 0.2 to 0.7 eV under the highest, and with nitrogen can put it further. Its conduction edge passes over up to as many empty levels that are spread over fewer than ten atoms.", "run_times": ["r²SCAN and HSE06 on the channel's crystal in our DFT code (4 atoms): 11 s on 16 vCPUs (Intel Xeon).", "melt, quench and vibrations of the glass with PET-MAD, 6 runs (95 atoms): 777 to 1,627 s each on 4 vCPUs (Intel Xeon).", "r²SCAN relaxation of the glass in our DFT code, 6 runs (95 atoms): 201 to 545 s each on 16 vCPUs (AMD EPYC, Intel Xeon).", "levels of the glass in our DFT code, once with HSE06 and twice with dielectric-dependent PBE0, 6 runs (95 atoms): 200 to 329 s each on 16 vCPUs (AMD EPYC).", "melt and quench of the insulator on the channel with PET-MAD, 10 runs (277 atoms): 1,134 to 7,802 s each on 16 vCPUs (AMD EPYC).", "r²SCAN relaxation of the stack in our DFT code, 10 runs (367 atoms): 356 to 1,634 s each on 16 vCPUs (AMD EPYC, Intel Xeon)."]}